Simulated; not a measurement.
{"property": "hyperfine couplings of a paramagnetic defect, as ESR and ENDOR would see them", "host": "rutile GeO₂", "formula": "GeO2", "defect": "Mn on a site of Ge", "symbol": "Mn_Ge", "charge": -1, "spin_S": "2", "method": "Every coupling is calculated by DFT, and not measured, in the plane-wave PAW program VASP 6.6.1 (a patched build), with the tensors as in Szász, Hornos, Marsman and Gali (Phys. Rev. B 88, 075202). Each is under its method's name: the screened hybrid HSE06; DD-PBE0, an unscreened hybrid with a share of 1/ε∞ = 0.249 of exact exchange (with ε∞ from r²SCAN in our DFT code); the meta-GGA r²SCAN; or the GGA PBEsol. With less exact exchange a trapped carrier tends to spread further. The cell has 144 sites, on r²SCAN's lattice from our DFT code, with the Γ point alone, a cutoff of 400 eV and the PAW files Ge_d_GW, Mn_pv and O. The starting structure and the spin came from an earlier search over sites, shapes and spins, in r²SCAN and HSE06 in our DFT code. HSE06 relaxed it at that spin, aiming at forces under 0.05 eV/Å. Each method was then made self-consistent at that one structure and spin, from HSE06's orbitals. The contact term includes VASP's perturbative term for the core's polarisation at Mn and O, which VASP finds with a GGA's potential in every method. It leaves out the frozen core's polarisation at Ge. No zero-field splitting is given, since this method can't give one for spins on heavier atoms or on separate anions. The calculation is scalar-relativistic, with no spin–orbit coupling, and so has no g shift and no orbital term. It has no vibrations either. Nuclear spins, moments and abundances are from EasySpin's table, after Stone (IAEA INDC(NDS)-0658 and 0650).", "lab_check": "For transition-metal guests' own nuclei, the method missed its check against 28 measured couplings: HSE06's median error in a coupling's size was 39%, with 8 within 30%. DD-PBE0's was 39%, r²SCAN's 51% and PBEsol's 48%. Even the 16 d³ and d⁵ ions of V to Fe, which have little orbital moment, were all too small in size in HSE06, by 30 to 57%. The 5 d⁷ and d⁸ ions of Co, Ni and Cu, whose orbital term is left out, were all too large, by 15 to 216%. For nuclei other than transition-metal guests' own, the method passed its check against 73 measured couplings of 45 centres: HSE06's median error in a coupling's size was 7%, with 65 within 30%. DD-PBE0's was 7%, r²SCAN's 10% and PBEsol's 19%. HSE06's median error in 16 measured quadrupole couplings' sizes was 8%, and 58 of 71 centres had the point group of their source's model. Signs weren't checked, and many of the measured values were read from abstracts or from others' tables. Another 8 measured centres have no finished calculation.", "known_error": "In tests in HSE06 on a few centres, the largest coupling of the atom with the most spin changed by up to 7% in a cell twice as large (5 centres, in SiC, AlN, Si₃N₄ and HfO₂), by up to 3% with a higher cutoff and finer grids (9 centres), and by under 1% when relaxed further (10). In the first two of those tests, weaker couplings changed by up to 11% and 6%. All of those were at the Γ point. For five more centres in smaller cells of InGaZnO₄, In₂O₃ and ZnO, three of them at a mean-value point, the higher cutoff and finer grids changed none by over 4%. In narrower gaps the spin reaches further, and the errors are larger: for Se⁺ in Si, in PBEsol, 512 sites on a mesh changed the nearest Si's coupling by about 20%, and a weaker one by over a factor of two. Each PAW file was tested on a few small radicals or free ions, against all-electron X2C in PySCF in the same functional, with the coupling's operator by our own code. Each isotope below has VASP's error in a for the worst test with s-like spin, and for the worst with pure p or d spin, whose a comes from polarisation alone, where there was such a test. Those errors are percentages of the all-electron HSE06 value, and a positive one lies on the side away from zero. With p or d spin, much of r²SCAN's and PBEsol's difference from HSE06 in a is this error in the core's treatment, so b and the atoms' spins compare the functionals more fairly. The field gradients weren't tested in that way. Quadrupole couplings of B, Zn, Ga, Ge and In may be somewhat off. Searching 47 defects again, with three times the random moves, found a state that was over 0.1 eV lower at 5 of their 154 stable charges (3%), all in oxides.", "definitions": "Couplings are for H = S·A·I, with the state's whole spin S, and include the sign of the isotope's magnetic moment. The isotropic part a is the contact term. The axial part b is half of the dipolar principal value of largest size, so an axial tensor has a + 2b along its axis and a − b across it. At g = 2, 28.0 MHz splits a line by 1 mT. Vzz is the electric field gradient's principal value of largest size, and η is |Vxx − Vyy|/|Vzz|. In the methods other than HSE06, b and Vzz are from the principal values whose axes lie nearest to HSE06's. An atom's spin is the net spin, in electrons, of all the space that is nearer to it than to any other atom, so a vacancy's is shared among its neighbours. The parts by angular momentum are those within its PAW sphere, which misses much of a diffuse orbital and can take in some of a neighbour's. Places are in Å from the defect's middle. They and the axes are in the Cartesian frame of the primitive cell below. A small v is a vacancy.", "notes": ["Another state, with S = 1, was relaxed too, and in HSE06 lies 0.31 eV above this one.", "Spin lies in the d shell of Mn. Except in high-spin d⁵ and octahedral d³, the missing orbital term can change its couplings by up to a factor of three, or even their sign."], "structure_in_HSE06": {"in_words": "One Mn lies on a 6-fold site of Ge, with 6 O at 1.92 to 2.04 Å.", "atoms_as_element_x_y_z_spin": ["Mn 0.00 0.00 0.00 3.73", "O 0.87 0.87 1.48 0.02", "O -0.87 -0.87 -1.48 0.02", "O -0.87 -0.87 1.48 0.02", "O 0.87 0.87 -1.48 0.02", "O -1.44 1.44 0.00 0.06", "O 1.44 -1.44 0.00 0.06"]}, "spin_on_all_atoms_by_element": {"HSE06": {"Ge": 0.04, "Mn": 3.73, "O": 0.23}, "DD-PBE0": {"Ge": 0.04, "Mn": 3.73, "O": 0.24}, "r²SCAN": {"Ge": 0.06, "Mn": 3.67, "O": 0.27}, "PBEsol": {"Ge": 0.18, "Mn": 3.39, "O": 0.43}}, "isotopes": {"⁵⁵Mn": {"I": "5/2", "γ/2π_MHz/T": 10.529, "Q_barn": 0.33, "natural_abundance_percent": 100.0, "tests_on_radicals": {"with pure d spin": {"all_electron_a_in_HSE06_MHz": -291, "VASP's_error_percent": {"HSE06": -9, "r²SCAN": 13, "PBEsol": 0}}}}, "¹⁷O": {"I": "5/2", "γ/2π_MHz/T": -5.774, "Q_barn": -0.0256, "natural_abundance_percent": 0.038, "tests_on_radicals": {"with s-like spin": {"all_electron_a_in_HSE06_MHz": -275, "VASP's_error_percent": {"HSE06": 3, "r²SCAN": 15, "PBEsol": 6}}, "with pure p spin": {"all_electron_a_in_HSE06_MHz": -58.8, "VASP's_error_percent": {"HSE06": 5, "r²SCAN": 69, "PBEsol": 19}}, "VASP's_error_in_b_in_HSE06_percent": 2}}, "⁷³Ge": {"I": "9/2", "γ/2π_MHz/T": -1.49, "Q_barn": -0.19, "natural_abundance_percent": 7.73, "tests_on_radicals": {"with s-like spin": {"all_electron_a_in_HSE06_MHz": -209, "VASP's_error_percent": {"HSE06": -3, "r²SCAN": -4, "PBEsol": 0}}, "with pure p spin": {"all_electron_a_in_HSE06_MHz": -60.2, "VASP's_error_percent": {"HSE06": -12, "r²SCAN": -18, "PBEsol": 1}}, "VASP's_error_in_b_in_HSE06_percent": -1}}}, "about_the_shells": "No symmetry was imposed on the runs. The approximate point group has those of the crystal's operations that keep the nearby atoms within 0.07 Å (0.2 Å in a flexible network, if its bonds match), and the main spins and their couplings within 15%, in HSE06 or on a mesh if one was run. Spins and tensors are averaged over it, since the supercell and its k-point often have less symmetry than the defect. Where they split like nuclei by more than that, the group found is too low. A shell is the nuclei of one element that lie about as far from the defect's middle and whose principal values match within about 5% of the largest, by symmetry or by chance. Its values are their mean, and its place, neighbours and axis are those of one of them. Only the defect's own atoms, those with the most spin and the most strongly coupled are given, and none that lies nearly as close to the defect's image in the next cell. The values are for one frozen structure, whose spin can be gathered on fewer atoms than ESR finds. A real centre that hops or tunnels between like distortions shows their average, and one on another of the host's sites may differ.", "approximate_point_group": "D2h", "shells": [{"nucleus": "⁵⁵Mn", "count": 1, "role": "the defect's own and the one with the most spin in HSE06", "place_Å": "0.00 0.00 0.00", "neighbours": "6 O at 1.92 to 2.04 Å", "spin_on_each_atom": {"HSE06": 3.729, "DD-PBE0": 3.726, "r²SCAN": 3.666, "PBEsol": 3.39}, "spin_in_its_sphere_in_HSE06": {"s": 0.021, "p": 0.027, "d": 3.686}, "isotropic_a_MHz": {"HSE06": -134, "DD-PBE0": -135, "r²SCAN": -111, "PBEsol": -98.7}, "core's_part_of_a_in_HSE06_MHz": -241, "axial_b_MHz": {"HSE06": 34.3, "DD-PBE0": 34.4, "r²SCAN": 31.9, "PBEsol": 23.3}, "principal_values_in_HSE06_MHz": [-168, -168, -65.4], "axis_of_b_in_HSE06": "0.71 -0.71 0.00", "quadrupole_coupling_eQVzz/h_MHz": {"HSE06": -83.4, "DD-PBE0": -83.4, "r²SCAN": -75.3, "PBEsol": -49.1}, "η_in_HSE06": 0.48}, {"nucleus": "¹⁷O", "count": 2, "place_Å": "-1.44 1.44 0.00", "from_the_nearest_atom_with_the_most_spin_Å": 2.04, "neighbours": "2 Ge at 1.81 Å and 1 Mn at 2.04 Å", "spin_on_each_atom": {"HSE06": 0.065, "DD-PBE0": 0.065, "r²SCAN": 0.067, "PBEsol": 0.055}, "spin_in_its_sphere_in_HSE06": {"s": 0.009, "p": 0.037}, "isotropic_a_MHz": {"HSE06": -22.0, "DD-PBE0": -22.0, "r²SCAN": -26.4, "PBEsol": -27.9}, "core's_part_of_a_in_HSE06_MHz": 1.32, "axial_b_MHz": {"HSE06": -2.05, "DD-PBE0": -2.05, "r²SCAN": -1.82, "PBEsol": -0.69}, "principal_values_in_HSE06_MHz": [-26.1, -20.6, -19.3], "axis_of_b_in_HSE06": "0.71 -0.71 0.00", "quadrupole_coupling_eQVzz/h_MHz": {"HSE06": 6.7, "DD-PBE0": 6.69, "r²SCAN": 6.6, "PBEsol": 6.91}, "η_in_HSE06": 0.76}, {"nucleus": "⁷³Ge", "count": 2, "place_Å": "0.00 0.00 2.86", "from_the_nearest_atom_with_the_most_spin_Å": 2.86, "neighbours": "6 O at 1.85 to 1.93 Å", "spin_on_each_atom": {"HSE06": 0.005, "DD-PBE0": 0.005, "r²SCAN": 0.006, "PBEsol": 0.007}, "spin_in_its_sphere_in_HSE06": {"s": 0.005, "p": 0.002}, "isotropic_a_MHz": {"HSE06": -3.89, "DD-PBE0": -3.91, "r²SCAN": -4.43, "PBEsol": -5.56}, "axial_b_MHz": {"HSE06": -0.17, "DD-PBE0": -0.17, "r²SCAN": -0.17, "PBEsol": -0.18}, "principal_values_in_HSE06_MHz": [-4.24, -3.74, -3.7], "axis_of_b_in_HSE06": "0.00 0.00 1.00", "quadrupole_coupling_eQVzz/h_MHz": {"HSE06": -22.8, "DD-PBE0": -22.8, "r²SCAN": -21.1, "PBEsol": -19.5}, "η_in_HSE06": 0.63}, {"nucleus": "¹⁷O", "count": 4, "place_Å": "-0.87 -0.87 1.48", "from_the_nearest_atom_with_the_most_spin_Å": 1.92, "neighbours": "2 Ge at 1.85 to 1.87 Å and 1 Mn at 1.92 Å", "spin_on_each_atom": {"HSE06": 0.017, "DD-PBE0": 0.018, "r²SCAN": 0.023, "PBEsol": 0.042}, "spin_in_its_sphere_in_HSE06": {"p": -0.004}, "isotropic_a_MHz": {"HSE06": -1.13, "DD-PBE0": -1.16, "r²SCAN": -2.3, "PBEsol": 0.47}, "core's_part_of_a_in_HSE06_MHz": -0.01, "axial_b_MHz": {"HSE06": -1.17, "DD-PBE0": -1.16, "r²SCAN": -1.3, "PBEsol": -1.7}, "principal_values_in_HSE06_MHz": [-3.47, 0.7, -0.64], "axis_of_b_in_HSE06": "-0.71 0.71 0.00", "quadrupole_coupling_eQVzz/h_MHz": {"HSE06": 7.21, "DD-PBE0": 7.19, "r²SCAN": 7.04, "PBEsol": 6.91}, "η_in_HSE06": 0.52}, {"nucleus": "¹⁷O", "count": 2, "place_Å": "-3.11 3.11 0.00", "from_the_nearest_atom_with_the_most_spin_Å": 4.4, "neighbours": "3 Ge at 1.84 to 1.90 Å", "spin_on_each_atom": {"HSE06": 0.004, "DD-PBE0": 0.004, "r²SCAN": 0.006, "PBEsol": 0.008}, "spin_in_its_sphere_in_HSE06": {"s": 0.001, "p": 0.002}, "isotropic_a_MHz": {"HSE06": -2.83, "DD-PBE0": -2.82, "r²SCAN": -4.97, "PBEsol": -9.01}, "core's_part_of_a_in_HSE06_MHz": 0.05, "axial_b_MHz": {"HSE06": -0.23, "DD-PBE0": -0.23, "r²SCAN": -0.22, "PBEsol": -0.16}, "principal_values_in_HSE06_MHz": [-3.29, -2.61, -2.58], "axis_of_b_in_HSE06": "0.71 -0.71 0.00", "quadrupole_coupling_eQVzz/h_MHz": {"HSE06": 7.57, "DD-PBE0": 7.56, "r²SCAN": 7.4, "PBEsol": 7.44}, "η_in_HSE06": 0.07}, {"nucleus": "⁷³Ge", "count": 4, "place_Å": "2.23 -2.23 1.43", "from_the_nearest_atom_with_the_most_spin_Å": 3.45, "neighbours": "6 O at 1.81 to 1.92 Å", "spin_on_each_atom": {"HSE06": 0.004, "DD-PBE0": 0.004, "r²SCAN": 0.005, "PBEsol": 0.01}, "spin_in_its_sphere_in_HSE06": {"s": 0.002, "p": 0.002, "d": 0.001}, "isotropic_a_MHz": {"HSE06": -1.87, "DD-PBE0": -1.87, "r²SCAN": -4.16, "PBEsol": -9.59}, "axial_b_MHz": {"HSE06": -0.1, "DD-PBE0": -0.1, "r²SCAN": -0.1, "PBEsol": -0.08}, "principal_values_in_HSE06_MHz": [-2.08, -1.79, -1.74], "axis_of_b_in_HSE06": "0.48 -0.48 0.73", "quadrupole_coupling_eQVzz/h_MHz": {"HSE06": 34.4, "DD-PBE0": 34.4, "r²SCAN": 32.3, "PBEsol": 29.6}, "η_in_HSE06": 0.46}, {"nucleus": "⁷³Ge", "count": 4, "place_Å": "-2.19 -2.19 1.44", "from_the_nearest_atom_with_the_most_spin_Å": 3.41, "neighbours": "6 O at 1.87 to 1.93 Å", "spin_on_each_atom": {"HSE06": 0.002, "DD-PBE0": 0.002, "r²SCAN": 0.003, "PBEsol": 0.003}, "spin_in_its_sphere_in_HSE06": {"s": 0.001, "p": 0.001}, "isotropic_a_MHz": {"HSE06": -1.11, "DD-PBE0": -1.11, "r²SCAN": -1.17, "PBEsol": -1.32}, "axial_b_MHz": {"HSE06": -0.09, "DD-PBE0": -0.09, "r²SCAN": -0.09, "PBEsol": -0.09}, "principal_values_in_HSE06_MHz": [-1.29, -1.03, -1.02], "axis_of_b_in_HSE06": "0.67 0.67 -0.31", "quadrupole_coupling_eQVzz/h_MHz": {"HSE06": 13.6, "DD-PBE0": 13.6, "r²SCAN": 12.6, "PBEsol": 12.9}, "η_in_HSE06": 0.11}, {"nucleus": "¹⁷O", "count": 4, "place_Å": "-1.36 1.36 2.87", "from_the_nearest_atom_with_the_most_spin_Å": 3.45, "neighbours": "3 Ge at 1.86 to 1.93 Å", "spin_on_each_atom": {"HSE06": 0.002, "DD-PBE0": 0.002, "r²SCAN": 0.003, "PBEsol": 0.005}, "spin_in_its_sphere_in_HSE06": {"p": 0.001}, "isotropic_a_MHz": {"HSE06": -0.56, "DD-PBE0": -0.56, "r²SCAN": -0.78, "PBEsol": -2.28}, "core's_part_of_a_in_HSE06_MHz": 0.05, "axial_b_MHz": {"HSE06": -0.26, "DD-PBE0": -0.26, "r²SCAN": -0.25, "PBEsol": -0.26}, "principal_values_in_HSE06_MHz": [-1.07, -0.37, -0.24], "axis_of_b_in_HSE06": "-0.46 0.46 0.76", "quadrupole_coupling_eQVzz/h_MHz": {"HSE06": 7.94, "DD-PBE0": 7.93, "r²SCAN": 7.77, "PBEsol": 7.73}, "η_in_HSE06": 0.06}], "agreement_between_methods": {"about": "Each is against HSE06. The overlap is 1 − Σ|s − s′|/Σ(|s| + |s′|) over all atoms, and is 1 where their spins are the same. The counts and the mean are over the shells above that have a principal value of 5 MHz or more in HSE06, and the mean is of the changes' sizes, in the principal value whose axis lies nearest to that of HSE06's largest. DD-PBE0 has nearly HSE06's share of exact exchange in this host, so their agreement is little test.", "DD-PBE0": {"overlap_of_the_atoms'_spins": 1.0, "shells_with_the_same_sign_of_a": "2 of 2", "same_strongest_shell": true, "mean_change_in_the_largest_principal_value_percent": 0}, "r²SCAN": {"overlap_of_the_atoms'_spins": 0.98, "shells_with_the_same_sign_of_a": "2 of 2", "same_strongest_shell": true, "mean_change_in_the_largest_principal_value_percent": 15}, "PBEsol": {"overlap_of_the_atoms'_spins": 0.91, "shells_with_the_same_sign_of_a": "2 of 2", "same_strongest_shell": true, "mean_change_in_the_largest_principal_value_percent": 21}}, "host_crystal": {"space_group": "P4_2/mnm", "primitive_cell_Å": ["0.0000 0.0000 2.8701", "4.4116 0.0000 0.0000", "0.0000 4.4116 0.0000"], "supercell_matrix": [[3, 0, 2], [-3, 2, 0], [-3, 0, 2]], "nearest_image_Å": 12.3}, "run_times": ["a rough start in PBEsol or PBEsol+U, an HSE06 relaxation, and the couplings in HSE06 and then in the three other methods, in VASP (144 atoms): 5,231 s on 16 vCPUs (AMD EPYC).", "a rough start in PBEsol or PBEsol+U and an HSE06 relaxation of the other state, in VASP (144 atoms): 2,881 s on 16 vCPUs (Intel Xeon)."]}